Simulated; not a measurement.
{"formula": "FeTiO3", "space_group": "Pnma", "property": "band gap", "method": {"name": "HSE06, without phonons or spin–orbit coupling", "program": "dft", "known_error": "In our tests on 44 magnetic insulators of 3d metals, HSE06 missed the measured gap, mostly an edge of absorption, by 0.7 eV on average, and was usually too wide."}, "notes": ["HSE06's band edges were sought on its k-mesh, at points where the ground state's bands lie at or near their edges, and where its own levels pointed to a narrower gap. So a place that symmetry doesn't fix is usually taken from those bands, and is only rough.", "Coordinates of k are in the reciprocal axes of the conventional cell.", "The remaining notes are on the crystal's structure and ground state.", "r²SCAN+U can choose the wrong magnetic order, or give one to a crystal that really has none."], "caution": "The crystal's structure or ground state is in some doubt; see the notes after the results.", "values": {"band_gap_eV": 2.0, "gap_type": "indirect", "valence_top_at": "near k = (0.5, 0, 0.2)", "conduction_bottom_at": "zone-boundary point k = (0.5, 0, 0.5)", "least_direct_gap_eV": 2.03, "least_direct_gap_at": "near k = (0.46, 0, 0.43)", "sizes_of_the_largest_moments_within_atomic_spheres_μB": {"Fe": 3.43}}, "measured": ["Measured on FeTiO3 (ilmenite, R-3): ordered moment 4 μB (for Fe).", "Measured on FeTiO3 (R-3): ordered moment 4 μB (for Fe, approximate, neutron diffraction)."], "structure": {"cell": {"a": 5.224, "b": 7.477, "c": 5.193}, "sites": [["Fe", "4c", 0.0374, 0.25, 0.5108], ["Ti", "4a", 0, 0, 0], ["O", "4c", 0.4395, 0.25, 0.6056], ["O", "8d", 0.1794, 0.5573, 0.6743]], "relaxed_in": "r²SCAN+U (U = 2.5 eV on Fe and 1.4 eV on Ti)", "starting_structure": "a calculated one from the Open Quantum Materials Database"}, "ground_state": {"method": "r²SCAN+U", "program": "dft", "energy_above_hull_meV_per_atom": 63, "band_gap_eV": 1.48, "magnetic_order": "antiferromagnetic"}, "notes_on_the_results": {"notes": ["The remaining notes are on the crystal's structure and ground state.", "The crystal lies 63 meV per atom above another structure of this formula, one from the Materials Project in space group P-1."]}, "run_times": {"this_property": ["HSE06 single point with band energies (20 atoms, 32 k-points, bands at 3 k-points, spin-polarised): 63 s on 16 vCPUs (AMD EPYC)."]}}